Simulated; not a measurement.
{"formula": "RbTi2(PO4)3", "space_group": "R-3c", "property": "relaxed structure and ground state", "method": {"name": "r²SCAN", "program": "VASP 6.6.1", "in_general": "The crystal is relaxed with density functional theory in VASP, a plane-wave PAW code, using r²SCAN, a meta-GGA functional, with spin. DFT starts from a learned potential's guess (PET-MAD or PET-OMat) where that lies near the starting structure, and from the starting structure too where the guess goes far. A few collinear magnetic orders are tried wherever a moment survives, and the relaxation keeps the starting symmetry unless such an order lowers it. All this is at 0 K, for perfectly ordered crystals, without zero-point energy, spin–orbit coupling, a Hubbard U or long-range dispersion forces. VASP gives the energies, forces and stresses, and our own optimiser moves the atoms and the cell, with the stress corrected for the finite cutoff."}, "values": {"volume_Å3_per_atom": 13.16, "density_g_per_cm3": 3.27, "formation_energy_eV_per_atom": -2.796, "cohesive_energy_eV_per_atom": 5.79, "band_gap_eV": 3.16, "least_direct_gap_eV": 3.19, "magnetic_order": "none"}, "structure": {"cell": {"a": 8.331, "c": 23.647}, "sites": [["Rb", "6b", 0, 0, 0], ["Ti", "12c", 0, 0, 0.1511], ["P", "18e", 0.2795, 0, 0.25], ["O", "36f", 0.0313, 0.2011, 0.898], ["O", "36f", 0.0657, 0.2122, 0.1995]], "relaxed_in": "r²SCAN", "starting_structure": "a measured one from the Crystallography Open Database", "before_relaxation": {"space_group": "R-3c", "cell": {"a": 8.29, "c": 23.53}, "sites": [["Rb", "6b", 0, 0, 0], ["Ti", "12c", 0, 0, 0.1514], ["P", "18e", 0.2804, 0, 0.25], ["O", "36f", 0.0304, 0.2008, 0.8982], ["O", "36f", 0.0657, 0.2126, 0.1993]]}}, "measured": ["Measured at 295 K: a = 8.290 Å and c = 23.530 Å (Duhlev, Acta Crystallographica C, 1994; COD 2010095). The relaxed volume is 1.5% larger. In the measured cell, the relaxed fractional coordinates put every atom within 0.01 Å of its measured place."], "notes_on_the_results": {"notes": ["Relaxed RbTi₂(PO₄)₃: space group R-3c, 36 atoms in the primitive cell, 13.16 Å³ per atom, 3.27 g/cm³", "Neighbours: Rb has 12 O (6 at 2.87 and 6 at 3.39 Å) [6 more O at 4.02 Å]. Ti has 6 O (3 at 1.94 and 3 at 1.95 Å) [TiO₆ octahedron, angles 87 to 97°]. P has 4 O at 1.53 Å. O1 has 1 P at 1.53 Å, 1 Ti at 1.95 Å (P–O–Ti 160°) and 1 Rb at 2.87 Å. O2 has 1 P at 1.53 Å, 1 Ti at 1.94 Å (P–O–Ti 143°) and 1 Rb at 3.39 Å. The shortest Rb–Ti distance is 3.57 Å and Rb–P 3.61 Å.", "Formation energy: −2.796 eV per atom, from bcc Rb (space group Im-3m), ω-Ti (space group P6/mmm, lower in r²SCAN than its usual form), black P (space group Cmce; measured enthalpies usually start from red P or else from white P, which lies higher) and O₂ molecules.", "Magnetism: no moments survive from a start with parallel spins.", "Band gap (r²SCAN): 3.16 eV, indirect, from Γ to a point near k = (0, 0, 0.9). At their nearest, the two edges' k-points lie 0.24 Å⁻¹ apart. The least direct gap is 3.19 eV, at a point near k = (0, 0, 0.63). Here k is in the reciprocal axes of the conventional cell."]}, "run_times": {"this_calculation": ["The learned potential PET-MAD, first guess at the structure, which DFT may not use (36 atoms): 12 s on 4 vCPUs (Intel Xeon).", "VASP, r²SCAN single point (36 atoms, 16 k-points, spin-polarised, light settings): 12 min on 4 vCPUs (AMD EPYC).", "VASP, r²SCAN single point (36 atoms, 4×4×4 k-mesh): 9.1 min on 16 vCPUs (AMD EPYC).", "The learned potential PET-OMat, finite-difference Hessian to precondition DFT's relaxation (36 atoms): 13 s on 4 vCPUs (AMD EPYC).", "VASP, r²SCAN relaxation (36 atoms, 16 k-points, 2 steps): 6.3 min on 16 vCPUs (AMD EPYC).", "VASP, r²SCAN single point with band energies (36 atoms, 25 k-points, bands at 54 k-points): 26 min on 16 vCPUs (AMD EPYC).", "Together these used 12 vCPU-hours."]}}